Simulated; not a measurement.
{"formula": "NaInGaI3", "space_group": "P2_1/m", "property": "electric field gradients and quadrupole couplings", "method": {"name": "r²SCAN+rVV10", "program": "dft", "known_error": "In our tests on 74 crystals, 83 quadrupole couplings of various elements lay typically 10% from the measured ones, and within 25% four times in five, though small ones can be far off."}, "notes": ["The gradients are for atoms at rest. Vzz is the tensor's principal value of largest size. A coupling is the size of eQVzz/h, for the isotope's tabulated quadrupole moment Q (Stone, IAEA, INDC(NDS)-0833, 2021). A site's number counts its element's sites in the structure's order.", "Spin–orbit coupling is left out, which can move the gradients at and beside In and I. In our tests it moved some heavy elements' by next to nothing, and Bi's in Bi₂Se₃ by over half.", "The remaining notes are on the crystal's structure and ground state.", "The gap of a halide in r²SCAN+rVV10 is typically 25 to 35% too narrow, by our tests."], "structure": {"cell": {"a": 8.791, "b": 4.429, "c": 11.335, "beta": 103.42}, "sites": [["Na", "2e", 0.1534, 0.25, 0.1519], ["In", "2e", 0.7548, 0.25, 0.299], ["Ga", "2e", 0.5967, 0.25, 0.5355], ["I", "2e", 0.1187, 0.25, 0.8737], ["I", "2e", 0.1557, 0.25, 0.4306], ["I", "2e", 0.5794, 0.25, 0.7816]], "relaxed_in": "r²SCAN+rVV10", "starting_structure": "a calculated one from the Alexandria database"}, "values": {"sites": {"Na": {"Vzz_1e21_V_per_m2": -0.182, "asymmetry": 0.39, "isotope": "23Na", "quadrupole_coupling_size_MHz": 0.458, "highest_NQR_line_MHz": 0.235}, "In": {"Vzz_1e21_V_per_m2": -4.35, "asymmetry": 0.77, "isotope": "115In", "quadrupole_coupling_size_MHz": 81.2, "highest_NQR_line_MHz": 12.8}, "Ga": {"Vzz_1e21_V_per_m2": 2.84, "asymmetry": 0.47, "isotope": "69Ga", "quadrupole_coupling_size_MHz": 11.8, "highest_NQR_line_MHz": 6.09}, "I1": {"Vzz_1e21_V_per_m2": -12.4, "asymmetry": 0.37, "Vzz_axis": "at 59° to its shortest bond (to Na)", "isotope": "127I", "quadrupole_coupling_size_MHz": 207, "highest_NQR_line_MHz": 60.5}, "I2": {"Vzz_1e21_V_per_m2": -15.5, "asymmetry": 0.16, "Vzz_axis": "towards a neighbouring Na", "isotope": "127I", "quadrupole_coupling_size_MHz": 258, "highest_NQR_line_MHz": 77.1}, "I3": {"Vzz_1e21_V_per_m2": 22.1, "asymmetry": 0.3, "Vzz_axis": "along c (towards a neighbouring Ga)", "isotope": "127I", "quadrupole_coupling_size_MHz": 367, "highest_NQR_line_MHz": 108}}}, "ground_state": {"method": "r²SCAN+rVV10", "program": "dft", "energy_above_hull_meV_per_atom": 67, "magnetic_order": "none"}, "notes_on_the_results": {"notes": ["By Löwdin's projections, I1's p orbital along the axis of Vzz holds 1.91 electrons, and the two across it 1.78 each on average; I2's p orbital along the axis of Vzz holds 1.84 electrons, and the two across it 1.68 each on average; I3's p orbital along the axis of Vzz holds 1.65 electrons, and the two across it 1.84 each on average. These counts move charge from anions to cations, so they compare only between sites with like neighbours, and to about 0.03 electron. In our tests an imbalance of under 0.2 electron followed the gradient poorly."]}, "run_times": {"this_property": ["r²SCAN+rVV10 single point with electric field gradients (12 atoms, 100 k-points): 15 s on 16 vCPUs (Intel Xeon).", "r²SCAN+rVV10 single point (12 atoms, 100 k-points): 24 s on 16 vCPUs (Intel Xeon).", "Together these used 10 vCPU-minutes."]}}